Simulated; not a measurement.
{"formula": "K2TiP2", "space_group": "Ibam", "property": "effective masses", "method": {"name": "r²SCAN+rVV10 without spin–orbit coupling or phonons, as the bare bands' conductivity masses, averaged over each edge's carriers at 300 K", "program": "The DFT code and BoltzTraP2 26.3.1", "known_error": "In our tests against HSE06 with spin–orbit coupling, r²SCAN's mean masses were 8% off for the electrons of 12 semiconductors and 13% off for the holes of nine, which were mostly too light."}, "notes": ["A carrier's mass is the harmonic mean over directions.", "The distance to the next band is the least at one k-point, among the states within 0.1 eV of the edge.", "A density-of-states mass gives the effective density of states at 300 K, and can lie under the conductivity mass where a band isn't parabolic.", "Coordinates of k are in the reciprocal axes of the conventional cell."], "caution": "The crystal's structure or ground state is in some doubt; see the notes after the results.", "structure": {"cell": {"a": 7.025, "b": 12.925, "c": 6.33}, "sites": [["K", "8j", 0.1466, 0.3479, 0], ["Ti", "4a", 0, 0, 0.25], ["P", "8j", 0.1807, 0.0969, 0]], "relaxed_in": "r²SCAN+rVV10", "starting_structure": "a calculated one from the Alexandria database"}, "values": {"electron_mass_mₑ": 2.2, "electron_masses_by_direction_mₑ": {"along c": 1.5, "along a": 2.6, "along b": 3.2}, "electron_density_of_states_mass_mₑ": 2.0, "effective_density_of_conduction_states_at_300_K_per_cm3": 7e+19, "conduction_bottom_at": "zone-boundary point k = (0, 1, 0)", "distance_to_the_next_conduction_band_eV": 0.1, "hole_mass_mₑ": 0.53, "hole_masses_by_direction_mₑ": {"along c": 0.2, "along b": 2.1, "along a": 10}, "hole_density_of_states_mass_mₑ": 2.0, "effective_density_of_valence_states_at_300_K_per_cm3": 7e+19, "valence_top_at": "zone-boundary point k = (0, 1, 0)", "distance_to_the_next_valence_band_eV": 0.79}, "ground_state": {"method": "r²SCAN+rVV10", "program": "dft", "energy_above_hull_meV_per_atom": 3, "magnetic_order": "none"}, "notes_on_the_results": {"notes": ["The remaining notes are on the crystal's structure and ground state.", "At its size, the gap in r²SCAN+rVV10 is typically 20 to 40% too narrow, by our tests, and can be under half the real one."]}, "run_times": {"this_property": ["r²SCAN+rVV10 single point with band energies, 6 runs (10 atoms, 75 k-points): from 4 s (bands at 40 k-points) to 12 s (bands at 320 k-points) on 16 vCPUs, summing to 51 s.", "r²SCAN+rVV10 single point with band energies (10 atoms, 75 k-points, bands at 1 k-point): 9 s on 4 vCPUs (Intel Xeon).", "BoltzTraP2, band interpolation and Boltzmann transport (10 atoms, 4 bands, 664 irreducible k-points): 18 s on 4 vCPUs (Intel Xeon).", "Together these used 15 vCPU-minutes."]}}